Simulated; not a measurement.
{"film": "amorphous In–Ga oxide (In:Ga = 1:5)", "defect": "one added H", "method": "Plane-wave PAW DFT in VASP 6.6.1, with the potentials In_d, Ga_d_GW, Zn, O and H, at 450 eV, in a periodic amorphous cell of about 72 metal atoms, made self-consistent at the one k-point (¼, ¼, ¼). Each run begins with a rough one in PBEsol, which in a charged cell gives a BRMIX warning, as it starts from neutral atoms. Every run is a single point at a structure that r²SCAN relaxed in our DFT code, in a cell that a learned potential had quenched. A defect's structure is a minimum from a search about one site. It needn't be the lowest there, nor its charge the stable one. The cell has one defect for about 100 O, and a uniform background cancels any charge. Its O are matched to the perfect film's by the least movement, which also names any vacant site, and a distance from the defect is from the nearest of that site and its H. r²SCAN and LAK are meta-GGAs, and HSE06 is a screened hybrid. A quadrupole coupling, as NMR sees it, is C_Q = eQV_zz/h, where V_zz is the largest principal value in size of the electric field gradient at the nucleus, with the atoms at rest and no spin. η is that tensor's asymmetry, from 0 to 1, and near 1 the sign of C_Q means little. Q is 2.85783 for ²H, −25.58 for ¹⁷O, 772 for ¹¹⁵In, 107 for ⁷¹Ga and 122 for ⁶⁷Zn, in mb (Pyykkö, Mol. Phys. 116, 1328, 2018), the last good to 8%. The cores are frozen, so their polarisation is left out. The atoms described are any H, any hydroxyl's O, the nearest metal to any H on metal and, where electrons are trapped, the nearby metal or pair of metals whose spheres gain most s electrons in r²SCAN. Beside an H, those must also match the metals that hold the electrons in our DFT code. If that leaves no O or no metal, the most changed one is added, which is that within 4 Å whose 1s level the defect moves most, up or down. In, Ga and Zn count as bonded to O within 2.65, 2.35 and 2.5 Å, and to H within 2.45, 2.2 and 2.25, and H to O within 1.3.", "film's_making": "The film is modelled by 8 cubic, periodic and stoichiometric cells of 180 atoms, with no surface and no hydrogen of their own. A learned potential cooled each from a melt, at 10 K/ps from 1,900 to 700 K, at no pressure. r²SCAN relaxed the cells to zero pressure, though a cube keeps a shear stress of about 1 GPa, and aged them: it put a vacancy (neutral, and +2) or a proton at each O, or a hydride beside each metal atom, relaxed, undid that and relaxed again, and kept any form that was over 0.04 eV lower with no O–O or metal–metal bond. A wider search can still find lower ones. A sputtered or ALD film isn't made so, and its structure may differ.", "known_errors": "Against PySCF's r²SCAN with all electrons in 11 small molecules, the gradients at In, Ga and Zn were on average 10 to 12% too small with the usual potentials, and 2 to 4% with semicore ones, which free the next s and p shells. With either they were about 4% too small at O, and 3% too large at H. In four cells of amorphous InGaZnO₄, semicore potentials raised In's by 10%, Ga's by 9% and Zn's by 4%. No value here is corrected for that. In five defects' cells with the usual potentials, a cutoff of 600 eV or four k-points moved an element's in r²SCAN by under 1% on average. No larger cell was tried, and no second code has repeated a film.", "lab_check": "Against seven measured couplings of Zn, Ga and O in crystalline oxides and hydroxides, r²SCAN's median miss was 20%, which misses our bar of 15%, LAK's 20% and HSE06's 18%. r²SCAN's were 20 to 26% too small at three Ga, 43% at the one Zn, and up to 17% too large at three O. With semicore potentials, which we tried afterwards, its median miss was 18%. We found none at In or H, or in a film.", "series": "Quadrupole couplings: added H atoms in amorphous In–Ga oxide (In:Ga = 1:5)", "cell": {"name": "cell 6, site 141", "atoms_with_no_defect": "In12 Ga60 O108", "side_Å": 13.13, "film's_density_g/cm³": 5.5}, "charge": "−1", "hydrogen_is": "a hydroxyl", "atoms_within_4_Å_of_the_defect_or_described_below,_by_their_numbers_in_this_cell,_xyz_in_Å": "H 180: 0.00 0.00 0.00; O 157: 0.22 -0.86 0.43; O 153: -0.57 1.27 -0.97; Ga 14: -2.03 1.25 0.49; In 4: 0.34 -2.26 -1.15; O 141: -2.30 -0.46 1.15; Ga 20: -0.90 -1.63 1.86; O 96: -0.73 2.34 1.32; Ga 37: -0.45 0.81 -2.76; O 172: 2.41 -1.21 -1.31; O 122: -0.32 -1.01 -2.90; In 3: 0.32 3.12 -0.33; O 89: 2.66 -0.14 1.74; O 126: -0.05 -0.74 3.26; Ga 69: 1.61 -1.29 2.72; O 160: 0.90 -2.78 1.85; Ga 65: 3.37 -0.89 0.20; O 148: 2.27 2.76 0.66; O 79: -3.34 1.71 -0.87; Ga 29: 2.79 1.71 2.12; Ga 19: -1.79 -3.78 -0.91", "about_this_form": ["Its H is bonded as at charge +1, and metals nearby trap the two further electrons. Except in Ga-rich films with no In, such forms nearly always lie over their site's form at +1 in HSE06, even with the Fermi level at the conduction edge.", "The film doesn't go back once this defect is undone, so its changes include a lasting rearrangement."], "nuclei": [{"nucleus": "²H of atom 180", "is": "a hydroxyl's H", "neighbours_(and_how_many_O_each_metal_has)": "nearest O at 0.984 and 1.70 Å; its O has Ga at 1.98 Å (5 O), In at 2.11 Å (4 O)", "C_Q_MHz": {"r²SCAN": 0.229, "LAK": 0.228, "HSE06": 0.23}, "η": {"r²SCAN": 0.08, "LAK": 0.08, "HSE06": 0.08}}, {"nucleus": "¹⁷O of atom 157", "is": "a hydroxyl's O", "neighbours_(and_how_many_O_each_metal_has)": "Ga at 1.98 Å (5 O), In at 2.11 Å (4 O); H at 0.984 Å", "from_the_defect_Å": 0.98, "in_the_perfect_film": "Ga at 1.82 Å (4 O), Ga at 1.89 Å (4 O), In at 2.09 Å (5 O)", "moved_from_there_Å": 2.18, "in_the_perfect_film_in_r²SCAN": {"C_Q_MHz": 5.99, "η": 0.38}, "C_Q_MHz": {"r²SCAN": -5.31, "LAK": -5.51, "HSE06": -5.37}, "η": {"r²SCAN": 0.96, "LAK": 0.86, "HSE06": 0.98}}, {"nucleus": "⁷¹Ga of atom 19", "is": "a metal with a share of the trapped electrons", "neighbours": "O at 1.87, 1.91 and 1.91 Å; nearest metal In at 2.63 Å", "from_the_defect_Å": 4.28, "in_the_perfect_film": "O at 1.82, 1.82, 1.84 and 1.89 Å; nearest metal Ga at 3.15 Å", "moved_from_there_Å": 0.21, "s_electrons_gained_in_r²SCAN": 0.12, "in_the_perfect_film_in_r²SCAN": {"C_Q_MHz": -17.8, "η": 0.78}, "C_Q_MHz": {"r²SCAN": -23.0, "LAK": -24.4, "HSE06": -23.6}, "η": {"r²SCAN": 0.61, "LAK": 0.57, "HSE06": 0.6}}, {"nucleus": "¹¹⁵In of atom 4", "is": "a metal with a share of the trapped electrons", "neighbours": "O at 2.09, 2.11, 2.25 and 2.33 Å; nearest metal Ga at 2.63 Å", "from_the_defect_Å": 2.56, "in_the_perfect_film": "O at 2.07, 2.09, 2.10, 2.18 and 2.29 Å; nearest metal Ga at 3.24 Å", "moved_from_there_Å": 1.31, "s_electrons_gained_in_r²SCAN": 0.1, "in_the_perfect_film_in_r²SCAN": {"C_Q_MHz": -282, "η": 0.81}, "C_Q_MHz": {"r²SCAN": 441, "LAK": 439, "HSE06": 461}, "η": {"r²SCAN": 0.17, "LAK": 0.16, "HSE06": 0.17}}], "other_atoms_within_4_Å": {"columns": "the atom (and its neighbours), its distance from the defect in Å, C_Q in MHz in the perfect film in r²SCAN, the same here in r²SCAN, LAK and HSE06, and η here in r²SCAN", "rows": ["O 153 (InGa2) 1.70 5.14 4.49 4.25 4.64 0.64", "Ga 14 (5 O) 2.43 -14.4 11.8 12.1 12.3 0.77", "O 141 (InGa2) 2.61 5.84 5.83 5.40 6.08 0.40", "Ga 20 (5 O, was 4 O) 2.64 -20.3 13.1 13.2 13.4 0.70", "O 96 (InGa2) 2.79 5.26 5.31 4.93 5.55 0.71", "Ga 37 (4 O) 2.91 -17.2 12.0 12.1 12.5 0.42", "O 172 (InGa2) 3.00 5.46 5.50 5.06 5.77 0.62", "O 122 (InGa2, was Ga2) 3.09 -5.76 5.31 4.96 5.47 0.69", "In 3 (5 O) 3.15 293 313 312 327 0.37", "O 89 (Ga3) 3.18 5.98 6.60 6.21 6.79 0.09", "O 126 (InGa2, was Ga2) 3.34 -4.86 3.64 -3.47 3.74 0.98", "Ga 69 (4 O) 3.42 -16.0 -9.7 -9.8 -10.0 0.56", "O 160 (InGa2, was In2Ga) 3.46 6.18 3.61 3.33 3.76 0.38", "Ga 65 (4 O) 3.49 -6.9 11.9 11.9 12.3 0.95", "O 148 (InGa2) 3.64 5.49 5.55 5.19 5.80 0.33", "O 79 (Ga3) 3.85 6.62 6.78 6.38 6.97 0.39", "Ga 29 (4 O) 3.90 -16.1 -15.1 -15.1 -15.8 0.64"]}, "run_times": ["r²SCAN ground state, with core levels and field gradients, in VASP, 2 runs (180 to 181 atoms): 748 to 823 s each on 16 vCPUs (Intel Xeon).", "LAK ground state, with core levels and field gradients, in VASP (181 atoms): 635 s on 16 vCPUs (AMD EPYC).", "HSE06 ground state, with core levels and field gradients, in VASP (181 atoms): 3,358 s on 16 vCPUs (AMD EPYC)."]}